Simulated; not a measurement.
{"formula": "SrTiTeO6", "space_group": "P-31c", "property": "orbital make-up of the electronic states", "method": {"name": "r²SCAN, with Löwdin's projections of the states", "program": "our DFT code", "known_error": "In our tests on 61 crystals, our DFT code and VASP agreed within 0.05 eV on a centre and 1 point on a share nine times in ten, but another choice of orbitals often changes a share by 10 to 60% of itself, and typically moves a centre by 0.1 eV, or by 0.3 for an early metal's d and 0.7 for a metal's p."}, "notes": ["Our DFT code projects the states on free atoms' orbitals, made orthogonal by Löwdin's method, and our own script averages over energy, so counts and shares are approximate.", "A shell's centre is the mean energy of the middle 80% of its filled states, over all its element's atoms, and its marks are the means around their 10% and 90% points. Its count includes its share of the bonds, so a formally empty shell has one too.", "What a shell has below the lowest energy that is counted, as in the 2s bands of N, O and F, is left out, so its count can be short.", "Energies are from the valence-band top, and states are counted down to −12 eV, or −17 for Te 5s. A shell may have gaps between its marks, so its centre is a mean and needn't be a level. Weight in a distant band can pull a mark far out, and the centre too.", "The shares of the highest filled and the lowest empty state are means over any states that are degenerate with them. Those within 0.3 eV can differ, since a flatter band nearby can outweigh that state.", "The rest of the states lies in shells that aren't named, such as most elements' outer s, or in no orbital, as between the atoms. Most metals' empty p shells aren't projected on, so their neighbours' counts and shares take in part of that weight.", "The empty d shell of Sr is projected on for the shares, and not for the counts.", "The d shell of Sr is wide enough to take in part of the neighbours' states, so its weight in the filled states can be too high.", "These states are calculated without spin–orbit coupling, which would split Te 5p.", "The remaining notes are on the crystal's structure and ground state.", "In a wide-gap oxide of Ti, V, Nb, Ta, Mo or W, the gap in r²SCAN is typically 0 to 15% below the measured edge of absorption, by our tests."], "values": {"filled_shells": {"Ti 3d": {"electrons_per_atom": 1.9, "centre_eV": -2.57, "lower_mark_eV": -4.9, "upper_mark_eV": -0.9}, "Te 5s": {"electrons_per_atom": 0.7, "centre_eV": -8.51, "lower_mark_eV": -8.7, "upper_mark_eV": -7.9}, "Te 5p": {"electrons_per_atom": 1.2, "centre_eV": -4.76, "lower_mark_eV": -5.0, "upper_mark_eV": -3.7}, "O 2p": {"electrons_per_atom": 5.0, "centre_eV": -1.81, "lower_mark_eV": -4.6, "upper_mark_eV": -0.3}}, "shares_within_0.3_eV_of_the_valence_band_top_percent": {"O 2p": 96, "Sr 4d": 1, "Ti 3d": 1, "the rest": 2}, "shares_within_0.3_eV_of_the_conduction_band_bottom_percent": {"Ti 3d": 62, "O 2p": 17, "Te 5s": 14, "Sr 4d": 1, "the rest": 7}, "shares_of_the_highest_filled_state_percent": {"O 2p": 97, "Ti 3d": 1, "the rest": 2}, "shares_of_the_lowest_empty_state_percent": {"Ti 3d": 62, "O 2p": 15, "Te 5s": 15, "the rest": 8}}, "structure": {"cell": {"a": 5.198, "c": 10.709}, "sites": [["Sr", "2b", 0, 0, 0], ["Ti", "2c", "1/3", "2/3", 0.25], ["Te", "2d", "2/3", "1/3", 0.25], ["O", "12i", 0.006, 0.3852, 0.649]], "relaxed_in": "r²SCAN", "starting_structure": "a calculated one from the Alexandria database"}, "ground_state": {"method": "r²SCAN", "program": "our DFT code", "energy_above_hull_meV_per_atom": 0, "magnetic_order": "none"}, "run_times": {"this_property": ["Our DFT code, r²SCAN single point with density of states, 2 runs (18 atoms, 108 k-points, 864-point k-mesh for the density of states): 20 to 34 s each on 16 vCPUs (AMD EPYC).", "Of these, the runs added for the analysis of the shells (methods run: r²SCAN) used 9.1 vCPU-minutes.", "Of these, the runs added for the analysis of the band edges (methods run: r²SCAN) used 5.3 vCPU-minutes.", "A calculation may also rest on runs that weren't added for it."]}}